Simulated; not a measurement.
{"formula": "Ca4IrSn", "space_group": "C2/c", "property": "orbital make-up of the electronic states", "method": {"name": "r²SCAN, with Löwdin's projections of the states", "program": "our DFT code", "known_error": "In our tests on 61 crystals, our DFT code and VASP agreed within 0.05 eV on a centre and 1 point on a share nine times in ten, but another choice of orbitals often changes a share by 10 to 60% of itself, and typically moves a centre by 0.1 eV, or by 0.3 for an early metal's d and 0.7 for a metal's p."}, "notes": ["Our DFT code projects the states on free atoms' orbitals, made orthogonal by Löwdin's method, and our own script averages over energy, so counts and shares are approximate.", "A shell's centre is the mean energy of the middle 80% of its filled states, over all its element's atoms, and its marks are the means around their 10% and 90% points. Its count includes its share of the bonds, so a formally empty shell has one too.", "Energies are from the Fermi level, and states are counted down to −12 eV, or −17 for Sn 5s and Sn 5p. A shell may have gaps between its marks, so its centre is a mean and needn't be a level. Weight in a distant band can pull a mark far out, and the centre too.", "Densities of states are of both spins, and are converged to about 5%, except beside narrow peaks and in dips. Those at the Fermi level are averaged over about 0.1 eV, so beside a steep edge they take in its tail.", "The rest of the states lies in shells that aren't named, such as most elements' outer s, or in no orbital, as between the atoms. Most metals' empty p shells aren't projected on, so their neighbours' counts and shares take in part of that weight.", "The empty d shell of Ca is projected on for the shares, and not for the counts.", "The d shell of Ca is wide enough to take in part of the neighbours' states, so its weight at the Fermi level can be too high.", "These states are calculated without spin–orbit coupling, which would split Ir 5d and Sn 5p."], "values": {"filled_shells": {"Ir 5d": {"electrons_per_atom": 8.8, "centre_eV": -2.09, "lower_mark_eV": -2.9, "upper_mark_eV": -1.0}, "Sn 5s": {"electrons_per_atom": 1.7, "centre_eV": -7.12, "lower_mark_eV": -7.4, "upper_mark_eV": -5.0}, "Sn 5p": {"electrons_per_atom": 4.3, "centre_eV": -1.62, "lower_mark_eV": -2.8, "upper_mark_eV": -0.7}}, "states_at_the_fermi_level_per_eV_per_atom": 0.6, "mean_states_per_eV_per_atom_in_ranges_from_the_fermi_level": {"−1.5 to 0 eV": 0.64, "−0.3 to 0 eV": 0.56, "0 to 0.3 eV": 0.55, "0 to 1.5 eV": 0.67}, "shares_at_the_fermi_level_percent": {"Ca 3d": 43, "Sn 5p": 17, "Ir 5d": 7, "Sn 5s": 1, "the rest": 33}, "states_at_the_fermi_level_per_eV_per_atom_of_its_element": {"Ca 3d": 0.39, "Ir 5d": 0.23, "Sn 5s": 0.031, "Sn 5p": 0.6}}, "structure": {"cell": {"a": 9.133, "b": 13.992, "c": 6.137, "beta": 114.57}, "sites": [["Ca", "8f", 0.1143, 0.1663, 0.0661], ["Ca", "8f", 0.2157, 0.4368, 0.3282], ["Ir", "4e", 0, 0.0021, 0.25], ["Sn", "4e", 0, 0.6361, 0.25]], "relaxed_in": "r²SCAN", "starting_structure": "a calculated one from the Alexandria database"}, "ground_state": {"method": "r²SCAN", "program": "our DFT code", "energy_above_hull_meV_per_atom": 39, "magnetic_order": "none"}, "notes_on_the_results": {"notes": ["Within 1.5 eV of the Fermi level the density of states, per eV and atom and averaged over about 0.1 eV, is highest (1.13) at −1.15 eV. Within 1.5 eV of the Fermi level it is lowest (0.15) at −0.60 eV."]}, "run_times": {"this_property": ["Our DFT code, r²SCAN single point with density of states, 2 runs (12 atoms, 175 k-points, 972-point k-mesh for the density of states): 50 to 58 s each on 16 vCPUs (AMD EPYC).", "Of these, the runs added for the analysis of the shells (methods run: r²SCAN) used 13 vCPU-minutes.", "Of these, the runs added for the analysis of the Fermi level (methods run: r²SCAN) used 15 vCPU-minutes.", "A calculation may also rest on runs that weren't added for it."]}}